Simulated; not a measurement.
{"formula": "ZnIn2SeS3", "space_group": "P1", "property": "band gap under pressure", "method": {"name": "r²SCAN+rVV10, from cells of slightly less and more volume with the shape and atoms relaxed, at 0 K", "program": "dft", "known_error": "In our tests of r²SCAN on nine mostly stiff crystals without moments, the gap's dE/d ln V was on average 1.0 eV from the measured one and its dE/dP 7 meV per GPa, though a soft crystal's error per GPa can be many times that."}, "notes": ["The remaining notes are on the crystal's structure and ground state.", "The gap in r²SCAN+rVV10 is typically 20 to 30% too narrow, by our tests."], "caution": "Some of these results are doubtful; see the notes after them.", "values": {"gap_slope_with_pressure_meV_per_GPa": 24.2, "gap_slope_with_log_volume_eV": -0.99, "least_direct_gap_slope_with_log_volume_eV": -0.99, "hydrostatic_bulk_modulus_GPa": 40.8}, "structure": {"cell": {"a": 5.517, "b": 5.527, "c": 6.79, "alpha": 113.39, "beta": 113.33, "gamma": 90.5}, "sites": [["Zn", "1a", 0, 0, 0], ["In", "1a", 0.5049, 0.492, 0.9967], ["In", "1a", 0.7464, 0.2371, 0.4915], ["Se", "1a", 0.1351, 0.6498, 0.7246], ["S", "1a", 0.3532, 0.3751, 0.2514], ["S", "1a", 0.6205, 0.0905, 0.744], ["S", "1a", 0.9047, 0.8644, 0.2512]], "relaxed_in": "r²SCAN+rVV10", "starting_structure": "a calculated one from the Open Quantum Materials Database"}, "ground_state": {"method": "r²SCAN+rVV10", "program": "dft", "energy_above_hull_meV_per_atom": 25, "band_gap_eV": 1.81, "magnetic_order": "none"}, "notes_on_the_results": {"notes": ["With 2% less and more volume (steps of 0.02 in ln V), and the shape and atoms relaxed, the pressure changes by +0.86 and −0.78 GPa, which is a bulk modulus of 40.8 GPa. Each 1% of volume changes a by 0.34%, b by 0.32% and c by 0.29%, and the angles too.", "The r²SCAN+rVV10 gap changes by +18 meV when squeezed and by −22 meV when stretched, so dE/d ln V is −0.99 eV and dE/dP is 24.2 meV per GPa.", "The gap stays direct, so the least direct gap has nearly the same slope.", "A slope of under 1 eV in the volume is within the method's error, so even its sign is unsure."]}, "run_times": {"this_property": ["r²SCAN+rVV10 relaxation in a fixed cell, 9 runs (7 atoms, 294 k-points): from 17 s (1 step) to 44 s (5 steps) on 16 vCPUs (AMD EPYC), summing to 5.0 min.", "r²SCAN+rVV10 single point with band energies, 3 runs (7 atoms, bands at 124 k-points): from 9 s to 11 s (both of those: 4×4×4 k-mesh) on 16 vCPUs (AMD EPYC), summing to 30 s.", "Together these used 89 vCPU-minutes."]}}